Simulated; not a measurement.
{"formula": "Rb3NpPu2S6", "space_group": "C2/m", "property": "Mössbauer parameters", "of": {"nucleus": "237Np"}, "method": {"name": "r²SCAN+rVV10", "program": "dft", "known_error": "In our tests its isomer shifts missed 6 measured ones by 6 mm/s on average, of a range of 92."}, "notes": ["The parameters are for atoms at rest. They are calculated with harder PAW data than usual. Velocities are for the γ ray of 59.54 keV. The coupling is eQVzz, for the ground level's tabulated quadrupole moment Q of +3886 mb (Stone, IAEA, INDC(NDS)-0833, 2021).", "The isomer shift is against NpAl₂, from the density at the nucleus by a straight line that is fitted to the measured shifts of 6 sites. So few sites, of which only one is in a metal, make the known error itself unsure. The one of Np(VI) was missed by 16 mm/s when it was left out of the fit. We haven't compared this nucleus's calculated couplings with measured ones.", "Spin–orbit coupling is left out, which can move the gradients at and beside Np and Pu. In our tests it moved some heavy elements' by next to nothing, and Bi's in Bi₂Se₃ by over half.", "The gradients are those of the magnetic state, whose order, uneven filling of the orbitals or slight distortion can give a site a gradient or an asymmetry that the structure's symmetry forbids.", "The remaining notes are on the crystal's structure and ground state.", "A partly filled 5f shell has several states in r²SCAN, and a calculation can end in one that is up to 0.1 eV per atom above the lowest, with another gap and another ranking of the magnetic orders.", "The ground state's moments on neptunium and plutonium are the spins alone, without the orbital moments that spin–orbit coupling brings. The real moments on neptunium and plutonium, and their order, may be quite different, or they may vanish.", "r²SCAN puts the filled 5f levels of neptunium and plutonium too high and the empty ones too low, so the real gap may be much wider than r²SCAN's.", "r²SCAN+rVV10 can choose the wrong magnetic order, or give one to a crystal that really has none."], "caution": "The crystal's structure or ground state is in some doubt; see the notes after the results.", "structure": {"cell": {"a": 7.235, "b": 12.456, "c": 7.953, "beta": 107.68}, "sites": [["Rb", "2a", 0, 0, 0], ["Rb", "4g", 0, 0.3337, 0], ["Np", "2d", 0, 0.5, 0.5], ["Pu", "4h", 0, 0.1667, 0.5], ["S", "4i", 0.2313, 0, 0.695], ["S", "8j", 0.2317, 0.3334, 0.6963]], "relaxed_in": "r²SCAN+rVV10", "starting_structure": "a calculated one from the Alexandria database"}, "values": {"sites": {"Np": {"isomer_shift_mm_per_s": 21, "quadrupole_coupling_mm_per_s": null}}}, "ground_state": {"method": "r²SCAN+rVV10", "program": "dft", "energy_above_hull_meV_per_atom": 0, "magnetic_order": "ferromagnetic", "kind_of_order_is_decided_in_this_method": false}, "notes_on_the_results": {"notes": ["At Np the calculation gives a quadrupole coupling eQVzz of +32.20 mm/s, from Vzz = +16.5 at 60° to its shortest bond (to S) and η = 0.05, with Vzz in 10²¹ V/m².", "No quadrupole coupling is given as a value, since the f shell may be partly filled, and this calculation can't be relied on for which of its orbitals are filled.", "No hyperfine field is given, since at Np it usually comes mostly from the 5f electrons' orbital moment, which needs spin–orbit coupling.", "The remaining notes are on the crystal's structure and ground state.", "The magnetic order is undecided, since an order that lay near or below parallel spins in rougher runs has no final run on this structure."]}, "run_times": {"this_property": ["r²SCAN+rVV10 single point with electric field gradients, with its SCF unconverged, 2 runs (24 atoms, 90 k-points, spin-polarised, 800 eV cutoff): 23 to 49 min each on 32 vCPUs (Intel Xeon).", "r²SCAN+rVV10 single point with electric field gradients (24 atoms, 90 k-points, spin-polarised, 800 eV cutoff): 1.9 h on 32 vCPUs (Intel Xeon).", "Together these used 98 vCPU-hours."]}}